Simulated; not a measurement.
{"formula": "Sc2Ti4O9", "space_group": "Cc", "property": "infrared spectrum", "method": {"name": "r²SCAN+U (U = 1.4 eV on Ti), from the harmonic vibrations at Γ and the Born charges, with those charges from Berry phases, and with the electronic permittivity in HSE06", "program": "dft", "known_error": "In our tests of r²SCAN on 200 measured infrared and Raman lines of 41 crystals, half of the frequencies were within 1.6% and nine in ten within 7%, soft ones worst, but no intensity was compared with a measurement; none of those tests was on a magnet."}, "notes": ["In our tests HSE06's electronic permittivity was 5% below the measured one in MnO, and 7 to 25% below PBEsol+U's in four oxides.", "By symmetry, the optical modes are 43A′ + 44A″, seen in both Raman and infrared spectra.", "Only a few kinds of bond are examined in naming a mode's motion, so it may also stretch others.", "The lines are at their harmonic, transverse frequencies. Stability away from Γ wasn't calculated. Intensities are areas, averaged over directions and for a mole of the formula as it's written. A relative one has the largest as 100. Brackets give the direction of the field that is absorbed. Only the main shares of the kinetic energy are given.", "The remaining notes are on the crystal's structure and ground state.", "r²SCAN+U can choose the wrong magnetic order, or give one to a crystal that really has none.", "A U can give moments to a compound with one d electron that really has none, as it does the metal SrVO₃, and VO₂, whose ions really pair.", "With a U, an order of the d orbitals can distort a crystal far more than it really does."], "caution": "Some of these results are doubtful; see the notes after them.", "structure": {"cell": {"a": 9.053, "b": 5.235, "c": 14.09, "beta": 90.23}, "sites": [["Sc", "4a", 0, 0.0077, 0], ["Sc", "4a", 0.004, 0.0194, 0.2896], ["Ti", "4a", 0.174, 0.4944, 0.4586], ["Ti", "4a", 0.1755, 0.4867, 0.6618], ["Ti", "4a", 0.3366, 0.0157, 0.1276], ["Ti", "4a", 0.3434, 0.0079, 0.3306], ["O", "4a", 0.0013, 0.304, 0.8917], ["O", "4a", 0.0155, 0.3446, 0.5668], ["O", "4a", 0.1548, 0.1617, 0.3977], ["O", "4a", 0.1707, 0.2142, 0.0583], ["O", "4a", 0.1935, 0.1302, 0.7285], ["O", "4a", 0.3191, 0.3338, 0.5618], ["O", "4a", 0.3305, 0.3233, 0.2274], ["O", "4a", 0.3513, 0.342, 0.8951], ["O", "4a", 0.49, 0.1353, 0.7264]], "relaxed_in": "r²SCAN+U (U = 1.4 eV on Ti)", "starting_structure": "a calculated one from the Alexandria database"}, "values": {"infrared_active_lines": 87, "strongest_line_cm-1": 321, "its_intensity_km_per_mol": 1342, "total_intensity_km_per_mol": 17348, "highest_polar_longitudinal_frequency_cm-1": 735, "lines": [{"frequency_cm-1": 96, "symmetry": "A″ (∥ b)", "relative_intensity": 0, "raman_active": true, "kinetic_energy": "Ti 48%, O 29%, Sc 23%"}, {"frequency_cm-1": 104, "symmetry": "A′ (⊥ b)", "relative_intensity": 0, "raman_active": true, "kinetic_energy": "Ti 49%, O 29%, Sc 22%"}, {"frequency_cm-1": 107, "symmetry": "A′ (⊥ b)", "relative_intensity": 0, "raman_active": true, "kinetic_energy": "Ti 43%, O 31%, Sc 26%"}, {"frequency_cm-1": 108, "symmetry": "A″ (∥ b)", "relative_intensity": 0, "raman_active": true, "kinetic_energy": "Ti 45%, O 31%, Sc 24%"}, {"frequency_cm-1": 163, "symmetry": "A″ (∥ b)", "relative_intensity": 0, "raman_active": true, "kinetic_energy": "Ti 64%, O 35%"}, {"frequency_cm-1": 169, "symmetry": "A″ (∥ b)", "relative_intensity": 0, "raman_active": true, "kinetic_energy": "Ti 42%, O 32%, Sc 25%"}, {"frequency_cm-1": 185, "symmetry": "A′ (⊥ b)", "relative_intensity": 0, "raman_active": true, "kinetic_energy": "Ti 48%, Sc 37%, O 15%"}, {"frequency_cm-1": 194, "symmetry": "A″ (∥ b)", "relative_intensity": 0, "raman_active": true, "kinetic_energy": "Sc 44%, Ti 36%, O 20%"}, {"frequency_cm-1": 195, "symmetry": "A′ (⊥ b)", "relative_intensity": 1, "raman_active": true, "kinetic_energy": "Sc 54%, Ti 36%"}, {"frequency_cm-1": 197, "symmetry": "A′ (⊥ b)", "relative_intensity": 1, "raman_active": true, "kinetic_energy": "Ti 64%, Sc 19%, O 17%"}, {"frequency_cm-1": 200, "symmetry": "A″ (∥ b)", "relative_intensity": 0, "raman_active": true, "kinetic_energy": "Ti 49%, Sc 36%, O 15%"}, {"frequency_cm-1": 204, "symmetry": "A″ (∥ b)", "relative_intensity": 0, "raman_active": true, "kinetic_energy": "Ti 67%, Sc 23%"}, {"frequency_cm-1": 213, "symmetry": "A′ (⊥ b)", "relative_intensity": 0, "raman_active": true, "kinetic_energy": "Ti 79%, O 15%"}, {"frequency_cm-1": 225, "symmetry": "A″ (∥ b)", "relative_intensity": 0, "raman_active": true, "kinetic_energy": "Ti 80%"}, {"frequency_cm-1": 245, "symmetry": "A″ (∥ b)", "relative_intensity": 0, "raman_active": true, "kinetic_energy": "Ti 41%, Sc 39%, O 20%"}, {"frequency_cm-1": 249, "symmetry": "A′ (⊥ b)", "relative_intensity": 13, "raman_active": true, "kinetic_energy": "Ti 68%, Sc 18%"}, {"frequency_cm-1": 256, "symmetry": "A′ (⊥ b)", "relative_intensity": 14, "raman_active": true, "kinetic_energy": "Ti 41%, O 40%, Sc 18%"}, {"frequency_cm-1": 258, "symmetry": "A″ (∥ b)", "relative_intensity": 0, "raman_active": true, "kinetic_energy": "Ti 63%, Sc 27%"}, {"frequency_cm-1": 263, "symmetry": "A′ (⊥ b)", "relative_intensity": 4, "raman_active": true, "kinetic_energy": "Ti 59%, Sc 26%"}, {"frequency_cm-1": 266, "symmetry": "A″ (∥ b)", "relative_intensity": 2, "raman_active": true, "kinetic_energy": "Ti 45%, O 36%, Sc 19%"}, {"frequency_cm-1": 275, "symmetry": "A′ (⊥ b)", "relative_intensity": 7, "raman_active": true, "kinetic_energy": "O 42%, Ti 39%, Sc 18%"}, {"frequency_cm-1": 278, "symmetry": "A″ (∥ b)", "relative_intensity": 0, "raman_active": true, "kinetic_energy": "O 47%, Ti 36%, Sc 17%"}, {"frequency_cm-1": 285, "symmetry": "A′ (⊥ b)", "relative_intensity": 7, "raman_active": true, "kinetic_energy": "O 47%, Ti 46%"}, {"frequency_cm-1": 293, "symmetry": "A″ (∥ b)", "relative_intensity": 1, "raman_active": true, "kinetic_energy": "O 50%, Ti 31%, Sc 18%"}, {"frequency_cm-1": 300, "symmetry": "A″ (∥ b)", "relative_intensity": 30, "raman_active": true, "kinetic_energy": "O 60%, Sc 23%, Ti 17%"}, {"frequency_cm-1": 301, "symmetry": "A′ (⊥ b)", "relative_intensity": 16, "raman_active": true, "kinetic_energy": "O 66%, Ti 26%"}, {"frequency_cm-1": 302, "symmetry": "A′ (⊥ b)", "relative_intensity": 31, "raman_active": true, "kinetic_energy": "O 55%, Ti 26%, Sc 19%"}, {"frequency_cm-1": 308, "symmetry": "A′ (⊥ b)", "relative_intensity": 3, "raman_active": true, "kinetic_energy": "O 54%, Ti 24%, Sc 22%"}, {"frequency_cm-1": 309, "symmetry": "A″ (∥ b)", "relative_intensity": 2, "raman_active": true, "kinetic_energy": "O 58%, Ti 27%"}, {"frequency_cm-1": 311, "symmetry": "A′ (⊥ b)", "relative_intensity": 16, "raman_active": true, "kinetic_energy": "O 53%, Ti 29%, Sc 18%"}, {"frequency_cm-1": 317, "symmetry": "A″ (∥ b)", "relative_intensity": 0, "raman_active": true, "kinetic_energy": "O 53%, Ti 29%, Sc 19%"}, {"frequency_cm-1": 321, "symmetry": "A′ (⊥ b)", "relative_intensity": 100, "raman_active": true, "kinetic_energy": "O 57%, Ti 26%, Sc 17%"}, {"frequency_cm-1": 323, "symmetry": "A″ (∥ b)", "relative_intensity": 42, "raman_active": true, "kinetic_energy": "Sc 38%, O 36%, Ti 26%"}, {"frequency_cm-1": 329, "symmetry": "A′ (⊥ b)", "relative_intensity": 50, "raman_active": true, "kinetic_energy": "O 48%, Sc 30%, Ti 22%"}, {"frequency_cm-1": 331, "symmetry": "A″ (∥ b)", "relative_intensity": 15, "raman_active": true, "kinetic_energy": "O 63%, Ti 21%, Sc 16%"}, {"frequency_cm-1": 332, "symmetry": "A′ (⊥ b)", "relative_intensity": 33, "raman_active": true, "kinetic_energy": "O 58%, Sc 35%", "motion": "stretches Sc–O"}, {"frequency_cm-1": 336, "symmetry": "A′ (⊥ b)", "relative_intensity": 31, "raman_active": true, "kinetic_energy": "O 52%, Ti 40%"}, {"frequency_cm-1": 341, "symmetry": "A″ (∥ b)", "relative_intensity": 47, "raman_active": true, "kinetic_energy": "O 56%, Ti 31%"}, {"frequency_cm-1": 343, "symmetry": "A′ (⊥ b)", "relative_intensity": 11, "raman_active": true, "kinetic_energy": "O 66%, Ti 28%"}, {"frequency_cm-1": 347, "symmetry": "A″ (∥ b)", "relative_intensity": 25, "raman_active": true, "kinetic_energy": "O 47%, Ti 43%"}, {"frequency_cm-1": 350, "symmetry": "A′ (⊥ b)", "relative_intensity": 2, "raman_active": true, "kinetic_energy": "O 37%, Ti 35%, Sc 27%"}, {"frequency_cm-1": 351, "symmetry": "A″ (∥ b)", "relative_intensity": 4, "raman_active": true, "kinetic_energy": "O 68%, Ti 24%"}, {"frequency_cm-1": 357, "symmetry": "A″ (∥ b)", "relative_intensity": 3, "raman_active": true, "kinetic_energy": "O 48%, Ti 44%"}, {"frequency_cm-1": 360, "symmetry": "A′ (⊥ b)", "relative_intensity": 50, "raman_active": true, "kinetic_energy": "O 52%, Ti 40%"}, {"frequency_cm-1": 360, "symmetry": "A″ (∥ b)", "relative_intensity": 1, "raman_active": true, "kinetic_energy": "O 84%", "motion": "stretches Ti–O"}, {"frequency_cm-1": 365, "symmetry": "A′ (⊥ b)", "relative_intensity": 3, "raman_active": true, "kinetic_energy": "Ti 46%, O 45%"}, {"frequency_cm-1": 370, "symmetry": "A″ (∥ b)", "relative_intensity": 10, "raman_active": true, "kinetic_energy": "O 63%, Ti 28%"}, {"frequency_cm-1": 377, "symmetry": "A′ (⊥ b)", "relative_intensity": 16, "raman_active": true, "kinetic_energy": "O 60%, Ti 27%"}, {"frequency_cm-1": 380, "symmetry": "A″ (∥ b)", "relative_intensity": 2, "raman_active": true, "kinetic_energy": "O 89%"}, {"frequency_cm-1": 385, "symmetry": "A′ (⊥ b)", "relative_intensity": 17, "raman_active": true, "kinetic_energy": "O 69%, Ti 17%"}, {"frequency_cm-1": 387, "symmetry": "A″ (∥ b)", "relative_intensity": 50, "raman_active": true, "kinetic_energy": "O 64%, Ti 27%", "motion": "stretches Ti–O"}, {"frequency_cm-1": 389, "symmetry": "A′ (⊥ b)", "relative_intensity": 11, "raman_active": true, "kinetic_energy": "O 69%, Ti 20%", "motion": "stretches Ti–O"}, {"frequency_cm-1": 391, "symmetry": "A″ (∥ b)", "relative_intensity": 2, "raman_active": true, "kinetic_energy": "Ti 42%, Sc 32%, O 26%"}, {"frequency_cm-1": 397, "symmetry": "A′ (⊥ b)", "relative_intensity": 35, "raman_active": true, "kinetic_energy": "O 62%, Ti 28%"}, {"frequency_cm-1": 400, "symmetry": "A″ (∥ b)", "relative_intensity": 35, "raman_active": true, "kinetic_energy": "O 72%, Ti 20%", "motion": "stretches Ti–O"}, {"frequency_cm-1": 406, "symmetry": "A′ (⊥ b)", "relative_intensity": 53, "raman_active": true, "kinetic_energy": "O 83%", "motion": "stretches Ti–O"}, {"frequency_cm-1": 411, "symmetry": "A″ (∥ b)", "relative_intensity": 10, "raman_active": true, "kinetic_energy": "O 76%, Ti 17%", "motion": "stretches Ti–O"}, {"frequency_cm-1": 422, "symmetry": "A′ (⊥ b)", "relative_intensity": 35, "raman_active": true, "kinetic_energy": "O 89%", "motion": "stretches Ti–O"}, {"frequency_cm-1": 423, "symmetry": "A″ (∥ b)", "relative_intensity": 49, "raman_active": true, "kinetic_energy": "O 81%", "motion": "stretches Ti–O"}, {"frequency_cm-1": 439, "symmetry": "A′ (⊥ b)", "relative_intensity": 91, "raman_active": true, "kinetic_energy": "O 86%", "motion": "stretches Ti–O"}, {"frequency_cm-1": 454, "symmetry": "A′ (⊥ b)", "relative_intensity": 47, "raman_active": true, "kinetic_energy": "O 86%", "motion": "stretches Ti–O"}, {"frequency_cm-1": 454, "symmetry": "A″ (∥ b)", "relative_intensity": 36, "raman_active": true, "kinetic_energy": "O 83%", "motion": "stretches Ti–O"}, {"frequency_cm-1": 455, "symmetry": "A″ (∥ b)", "relative_intensity": 20, "raman_active": true, "kinetic_energy": "O 83%", "motion": "stretches Ti–O"}, {"frequency_cm-1": 463, "symmetry": "A′ (⊥ b)", "relative_intensity": 7, "raman_active": true, "kinetic_energy": "O 94%", "motion": "stretches Ti–O"}, {"frequency_cm-1": 488, "symmetry": "A′ (⊥ b)", "relative_intensity": 77, "raman_active": true, "kinetic_energy": "O 82%", "motion": "stretches Ti–O"}, {"frequency_cm-1": 493, "symmetry": "A″ (∥ b)", "relative_intensity": 1, "raman_active": true, "kinetic_energy": "O 94%", "motion": "stretches Ti–O"}, {"frequency_cm-1": 504, "symmetry": "A″ (∥ b)", "relative_intensity": 23, "raman_active": true, "kinetic_energy": "O 92%", "motion": "stretches Ti–O"}, {"frequency_cm-1": 506, "symmetry": "A′ (⊥ b)", "relative_intensity": 16, "raman_active": true, "kinetic_energy": "O 93%", "motion": "stretches Ti–O"}, {"frequency_cm-1": 511, "symmetry": "A′ (⊥ b)", "relative_intensity": 16, "raman_active": true, "kinetic_energy": "O 95%", "motion": "stretches Ti–O"}, {"frequency_cm-1": 511, "symmetry": "A″ (∥ b)", "relative_intensity": 13, "raman_active": true, "kinetic_energy": "O 94%", "motion": "stretches Ti–O"}, {"frequency_cm-1": 513, "symmetry": "A′ (⊥ b)", "relative_intensity": 6, "raman_active": true, "kinetic_energy": "O 92%", "motion": "stretches Ti–O"}, {"frequency_cm-1": 515, "symmetry": "A″ (∥ b)", "relative_intensity": 0, "raman_active": true, "kinetic_energy": "O 96%", "motion": "stretches Ti–O"}, {"frequency_cm-1": 519, "symmetry": "A″ (∥ b)", "relative_intensity": 0, "raman_active": true, "kinetic_energy": "O 93%", "motion": "stretches Ti–O"}, {"frequency_cm-1": 525, "symmetry": "A′ (⊥ b)", "relative_intensity": 10, "raman_active": true, "kinetic_energy": "O 94%", "motion": "stretches Ti–O and Sc–O"}, {"frequency_cm-1": 528, "symmetry": "A″ (∥ b)", "relative_intensity": 0, "raman_active": true, "kinetic_energy": "O 96%", "motion": "stretches Ti–O and Sc–O"}, {"frequency_cm-1": 530, "symmetry": "A′ (⊥ b)", "relative_intensity": 12, "raman_active": true, "kinetic_energy": "O 95%", "motion": "stretches Ti–O and Sc–O"}, {"frequency_cm-1": 542, "symmetry": "A″ (∥ b)", "relative_intensity": 2, "raman_active": true, "kinetic_energy": "O 95%", "motion": "stretches Ti–O and Sc–O"}, {"frequency_cm-1": 542, "symmetry": "A′ (⊥ b)", "relative_intensity": 2, "raman_active": true, "kinetic_energy": "O 95%", "motion": "stretches Ti–O and Sc–O"}, {"frequency_cm-1": 546, "symmetry": "A″ (∥ b)", "relative_intensity": 2, "raman_active": true, "kinetic_energy": "O 94%", "motion": "stretches Ti–O"}, {"frequency_cm-1": 563, "symmetry": "A′ (⊥ b)", "relative_intensity": 6, "raman_active": true, "kinetic_energy": "O 97%", "motion": "stretches Ti–O"}, {"frequency_cm-1": 571, "symmetry": "A′ (⊥ b)", "relative_intensity": 0, "raman_active": true, "kinetic_energy": "O 96%", "motion": "stretches Ti–O"}, {"frequency_cm-1": 588, "symmetry": "A″ (∥ b)", "relative_intensity": 0, "raman_active": true, "kinetic_energy": "O 98%", "motion": "stretches Ti–O"}, {"frequency_cm-1": 638, "symmetry": "A″ (∥ b)", "relative_intensity": 1, "raman_active": true, "kinetic_energy": "O 98%", "motion": "stretches Ti–O and Sc–O"}, {"frequency_cm-1": 653, "symmetry": "A′ (⊥ b)", "relative_intensity": 4, "raman_active": true, "kinetic_energy": "O 90%", "motion": "stretches Ti–O and Sc–O"}, {"frequency_cm-1": 659, "symmetry": "A′ (⊥ b)", "relative_intensity": 0, "raman_active": true, "kinetic_energy": "O 89%", "motion": "stretches Ti–O"}, {"frequency_cm-1": 674, "symmetry": "A″ (∥ b)", "relative_intensity": 3, "raman_active": true, "kinetic_energy": "O 77%, Ti 18%", "motion": "stretches Ti–O"}, {"frequency_cm-1": 678, "symmetry": "A″ (∥ b)", "relative_intensity": 2, "raman_active": true, "kinetic_energy": "O 78%", "motion": "stretches Ti–O and Sc–O"}]}, "ground_state": {"method": "r²SCAN+U", "program": "dft", "energy_above_hull_meV_per_atom": 24, "magnetic_order": "antiferromagnetic"}, "notes_on_the_results": {"notes": ["The second strongest line, at 439 cm⁻¹, is 91% as strong as the strongest, so a small error could make them change places.", "The Born charges, as means over directions and each element's atoms, are 4.12 for Sc, 3.67 for Ti and −2.55 for O. A line's dipole needn't follow from the mean Born charges, since their principal values run from 2.95 to 4.65 for Ti and from −3.84 to −1.34 for O.", "The remaining notes are on the crystal's structure and ground state.", "The crystal's relaxation began in space group P-3c1 with 30 atoms in the primitive cell, and didn't keep that symmetry."]}, "run_times": {"this_property": ["r²SCAN+U finite-difference Γ-point phonons with their ground state (60 atoms, 36 k-points, spin-polarised): 3.6 h on 16 vCPUs (Intel Xeon).", "r²SCAN+U single point with Berry-phase polarisation, 91 runs (60 atoms, 84 k-points, spin-polarised): 2.2 to 19 min each on 16 vCPUs, summing to 12 h.", "HSE06 single point (60 atoms, 12 k-points, spin-polarised): 58 min on 16 vCPUs (Intel Xeon).", "HSE06 DFPT permittivity and Born charges with their ground state (60 atoms, 12 k-points, further k-points of its own for the field's response, spin-polarised): 28 min on 32 vCPUs (AMD EPYC).", "Together these used 279 vCPU-hours."]}}